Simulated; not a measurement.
{"formula": "Sr2Ag3Ge", "space_group": "Pmm2", "property": "Bader charges", "method": {"name": "r²SCAN, with Bader's analysis of the density", "program": "our DFT code", "known_error": "In our tests on over 100 crystals, our DFT code's and VASP's mean charges of an element differed by 0.01 e in the median, and by about 0.3 e at most, in perchlorates, where our DFT code's match a calculation with all the electrons."}, "notes": ["Sites are numbered by element in the order of the structure's list, and are given only where an element's atoms differ by 0.05 e or more.", "A Bader charge is not an oxidation state: in a salt it's usually smaller, and in an alloy it also counts how the atoms share the space.", "Our own script averages the atoms' charges, and gives any maximum of the density on a bond between two like atoms of a non-metal or metalloid to those atoms.", "Electrons between the atoms, as in an electride, count as an atom's unless the density has a maximum there."], "structure": {"cell": {"a": 4.084, "b": 4.699, "c": 8.103}, "sites": [["Sr", "1a", 0, 0, 0], ["Sr", "1b", 0, 0.5, 0.5056], ["Ag", "1c", 0.5, 0, 0.3396], ["Ag", "1c", 0.5, 0, 0.6856], ["Ag", "1d", 0.5, 0.5, 0.1572], ["Ge", "1d", 0.5, 0.5, 0.8278]], "relaxed_in": "r²SCAN", "starting_structure": "a calculated one from the Alexandria database"}, "values": {"mean_charges_e": {"Sr": 1.4, "Ag": -0.66, "Ge": -0.83}, "charges_of_unlike_sites_e": {"Ag1": -0.7, "Ag2": -0.61, "Ag3": -0.67}, "mean_basin_volumes_Å3": {"Sr": 20.0, "Ag": 28.8, "Ge": 29.1}}, "ground_state": {"method": "r²SCAN", "program": "our DFT code", "energy_above_hull_meV_per_atom": 51, "magnetic_order": "none"}, "run_times": {"this_property": ["Our DFT code, r²SCAN single point with Bader charges (6 atoms, 576 k-points): 41 s on 4 vCPUs (AMD EPYC)."]}}